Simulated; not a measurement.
{"formula": "C13H13N3O3", "space_group": "P2_1", "property": "electric field gradients and quadrupole couplings", "method": {"name": "r²SCAN+rVV10", "program": "dft", "known_error": "In our tests on 74 crystals, 83 quadrupole couplings of various elements lay typically 10% from the measured ones, and within 25% four times in five, though small ones can be far off."}, "notes": ["The gradients are for atoms at rest. Vzz is the tensor's principal value of largest size. A coupling is the size of eQVzz/h, for the isotope's tabulated quadrupole moment Q (Stone, IAEA, INDC(NDS)-0833, 2021). A site's number counts its element's sites in the structure's order.", "Our tests had no ²H, and no ¹⁴N in a molecule. Where water or a CH₃, NH₃ or NH₄ group turns, a measured coupling is an average, and can be far smaller.", "The remaining notes are on the crystal's structure and ground state.", "In a crystal of molecules, the gap in r²SCAN+rVV10 was typically 35 to 45% narrower than by G₀W₀ in our tests."], "caution": "Some of these results are doubtful; see the notes after them.", "structure": {"cell": {"a": 5.981, "b": 3.766, "c": 25.481, "beta": 91.27}, "sites": [["C", "2a", 0.0277, 0.0536, 0.4097], ["C", "2a", 0.0747, 0.3278, 0.8327], ["C", "2a", 0.0852, 0.8901, 0.363], ["C", "2a", 0.1316, 0.5, 0.7867], ["C", "2a", 0.1654, 0.1194, 0.9224], ["C", "2a", 0.1853, 0.0887, 0.4504], ["C", "2a", 0.2351, 0.2914, 0.8726], ["C", "2a", 0.302, 0.7622, 0.3568], ["C", "2a", 0.3646, 0.5864, 0.307], ["C", "2a", 0.4016, 0.9623, 0.4441], ["C", "2a", 0.4506, 0.4188, 0.8642], ["C", "2a", 0.4594, 0.7986, 0.3976], ["C", "2a", 0.4934, 0.5832, 0.8167], ["H", "2a", 0.0375, 0.3573, 0.6686], ["H", "2a", 0.009, 0.5388, 0.7554], ["H", "2a", 0.0918, 0.7225, 0.1626], ["H", "2a", 0.1396, 0.6586, 0.5859], ["H", "2a", 0.1397, 0.2188, 0.4866], ["H", "2a", 0.1729, 0.7514, 0.003], ["H", "2a", 0.1762, 0.1301, 0.0347], ["H", "2a", 0.396, 0.8413, 0.7271], ["H", "2a", 0.3429, 0.1888, 0.1922], ["H", "2a", 0.3735, 0.197, 0.6076], ["H", "2a", 0.4144, 0.8893, 0.1071], ["H", "2a", 0.4611, 0.2729, 0.9631], ["H", "2a", 0.5256, 0.9944, 0.4754], ["O", "2a", 0.0166, 0.4635, 0.0745], ["O", "2a", 0.2354, 0.5505, 0.2694], ["O", "2a", 0.4263, 0.9726, 0.6926], ["N", "2a", 0.2687, -0.0314, 0.0111], ["N", "2a", 0.3087, 0.1452, 0.9636], ["N", "2a", 0.3368, 0.6266, 0.7792]], "relaxed_in": "r²SCAN+rVV10", "starting_structure": "a measured one from the Crystallography Open Database"}, "values": {"sites": {"C1": {"Vzz_1e21_V_per_m2": 2.88, "asymmetry": 0.12}, "C2": {"Vzz_1e21_V_per_m2": 3.2, "asymmetry": 0.13}, "C3": {"Vzz_1e21_V_per_m2": 3.4, "asymmetry": 0.06}, "C4": {"Vzz_1e21_V_per_m2": 3.61, "asymmetry": 0.72}, "C5": {"Vzz_1e21_V_per_m2": 3.26, "asymmetry": 0.5}, "C6": {"Vzz_1e21_V_per_m2": 3.19, "asymmetry": 0.17}, "C7": {"Vzz_1e21_V_per_m2": 2.81, "asymmetry": 0.62}, "C8": {"Vzz_1e21_V_per_m2": 2.25, "asymmetry": 0.62}, "C9": {"Vzz_1e21_V_per_m2": 3.64, "asymmetry": 0.79}, "C10": {"Vzz_1e21_V_per_m2": 2.83, "asymmetry": 0.17}, "C11": {"Vzz_1e21_V_per_m2": 2.72, "asymmetry": 0.16}, "C12": {"Vzz_1e21_V_per_m2": 3.36, "asymmetry": 0.08}, "C13": {"Vzz_1e21_V_per_m2": 3.26, "asymmetry": 0.66}, "H1": {"Vzz_1e21_V_per_m2": 2.85, "asymmetry": 0.04, "isotope": "2H", "quadrupole_coupling_size_MHz": 0.197, "highest_NQR_line_MHz": 0.15}, "H2": {"Vzz_1e21_V_per_m2": 2.73, "asymmetry": 0.09, "isotope": "2H", "quadrupole_coupling_size_MHz": 0.188, "highest_NQR_line_MHz": 0.145}, "H3": {"Vzz_1e21_V_per_m2": 2.9, "asymmetry": 0.03, "isotope": "2H", "quadrupole_coupling_size_MHz": 0.2, "highest_NQR_line_MHz": 0.152}, "H4": {"Vzz_1e21_V_per_m2": 2.89, "asymmetry": 0.06, "isotope": "2H", "quadrupole_coupling_size_MHz": 0.2, "highest_NQR_line_MHz": 0.152}, "H5": {"Vzz_1e21_V_per_m2": 2.86, "asymmetry": 0.06, "isotope": "2H", "quadrupole_coupling_size_MHz": 0.198, "highest_NQR_line_MHz": 0.151}, "H6": {"Vzz_1e21_V_per_m2": 3.48, "asymmetry": 0.15, "isotope": "2H", "quadrupole_coupling_size_MHz": 0.24, "highest_NQR_line_MHz": 0.189}, "H7": {"Vzz_1e21_V_per_m2": 2.98, "asymmetry": 0.17, "isotope": "2H", "quadrupole_coupling_size_MHz": 0.206, "highest_NQR_line_MHz": 0.163}, "H8": {"Vzz_1e21_V_per_m2": 1.88, "asymmetry": 0.18, "isotope": "2H", "quadrupole_coupling_size_MHz": 0.13, "highest_NQR_line_MHz": 0.103}, "H9": {"Vzz_1e21_V_per_m2": 2.76, "asymmetry": 0.05, "isotope": "2H", "quadrupole_coupling_size_MHz": 0.191, "highest_NQR_line_MHz": 0.145}, "H10": {"Vzz_1e21_V_per_m2": 2.89, "asymmetry": 0.04, "isotope": "2H", "quadrupole_coupling_size_MHz": 0.2, "highest_NQR_line_MHz": 0.152}, "H11": {"Vzz_1e21_V_per_m2": 2.84, "asymmetry": 0.09, "isotope": "2H", "quadrupole_coupling_size_MHz": 0.197, "highest_NQR_line_MHz": 0.152}, "H12": {"Vzz_1e21_V_per_m2": 2.66, "asymmetry": 0.24, "isotope": "2H", "quadrupole_coupling_size_MHz": 0.183, "highest_NQR_line_MHz": 0.148}, "H13": {"Vzz_1e21_V_per_m2": 2.88, "asymmetry": 0.06, "isotope": "2H", "quadrupole_coupling_size_MHz": 0.199, "highest_NQR_line_MHz": 0.152}, "O1": {"Vzz_1e21_V_per_m2": -14.0, "asymmetry": 0.45, "isotope": "17O", "quadrupole_coupling_size_MHz": 8.64, "highest_NQR_line_MHz": 2.5}, "O2": {"Vzz_1e21_V_per_m2": -14.6, "asymmetry": 0.14, "isotope": "17O", "quadrupole_coupling_size_MHz": 9.01, "highest_NQR_line_MHz": 2.69}, "O3": {"Vzz_1e21_V_per_m2": 12.2, "asymmetry": 0.14, "isotope": "17O", "quadrupole_coupling_size_MHz": 7.56, "highest_NQR_line_MHz": 2.26}, "N1": {"Vzz_1e21_V_per_m2": -10.7, "asymmetry": 0.88, "Vzz_axis": "at 65° to the line to its nearest atom, an H", "isotope": "14N", "quadrupole_coupling_size_MHz": 5.29, "highest_NQR_line_MHz": 5.14}, "N2": {"Vzz_1e21_V_per_m2": -8.82, "asymmetry": 0.86, "Vzz_axis": "at 89° to the line to its nearest atom, an H", "isotope": "14N", "quadrupole_coupling_size_MHz": 4.36, "highest_NQR_line_MHz": 4.21}, "N3": {"Vzz_1e21_V_per_m2": -8.67, "asymmetry": 0.32, "Vzz_axis": "at 59° to its shortest bond (to C)", "isotope": "14N", "quadrupole_coupling_size_MHz": 4.29, "highest_NQR_line_MHz": 3.56}}}, "ground_state": {"method": "r²SCAN+rVV10", "program": "dft", "energy_above_hull_meV_per_atom": 210, "magnetic_order": "none"}, "notes_on_the_results": {"notes": ["By Löwdin's projections, N1's p orbital along the axis of Vzz holds 1.73 electrons, and the two across it 1.19 each on average; N2's p orbital along the axis of Vzz holds 1.61 electrons, and the two across it 1.18 each on average; N3's p orbital along the axis of Vzz holds 1.55 electrons, and the two across it 1.16 each on average. These counts move charge from anions to cations, so they compare only between sites with like neighbours, and to about 0.03 electron. In our tests such counts followed large changes of a gradient, but not always those of about 10%.", "Where the asymmetry is near 1, Vzz's sign and axis say little.", "The remaining notes are on the crystal's structure and ground state.", "Its volume ends 7% smaller than in the measured structure from which it began. The calculation leaves out thermal and zero-point expansion."]}, "run_times": {"this_property": ["r²SCAN+rVV10 single point with electric field gradients (64 atoms, 70 k-points): 18 s on 16 vCPUs (AMD EPYC).", "r²SCAN+rVV10 single point (64 atoms, 70 k-points): 67 s on 16 vCPUs (Intel Xeon).", "Together these used 23 vCPU-minutes."]}}